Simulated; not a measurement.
{"formula": "V4WMn5", "space_group": "P4/mmm", "property": "Bader charges", "method": {"name": "r²SCAN, with Bader's analysis of the density", "program": "our DFT code", "known_error": "In our tests on over 100 crystals, our DFT code's and VASP's mean charges of an element differed by 0.01 e in the median, and by about 0.3 e at most, in perchlorates, where our DFT code's match a calculation with all the electrons."}, "notes": ["Sites are numbered by element in the order of the structure's list, and are given only where an element's atoms differ by 0.05 e or more.", "A Bader charge is not an oxidation state: in a salt it's usually smaller, and in an alloy it also counts how the atoms share the space.", "Our own script averages the atoms' charges, and gives any maximum of the density on a bond between two like atoms of a non-metal or metalloid to those atoms.", "Electrons between the atoms, as in an electride, count as an atom's unless the density has a maximum there.", "The values leave out spin–orbit coupling.", "The remaining notes are on the crystal's structure and ground state.", "r²SCAN can give a metal moments that are too large, or that the real one lacks, and can choose the wrong order.", "r²SCAN's large moments on V made several metals' volumes over 5% too large in our tests."], "structure": {"cell": {"a": 2.963, "c": 15.102}, "sites": [["V", "2g", 0, 0, 0.2021], ["V", "2g", 0, 0, 0.4007], ["W", "1a", 0, 0, 0], ["Mn", "1d", 0.5, 0.5, 0.5], ["Mn", "2h", 0.5, 0.5, 0.1062], ["Mn", "2h", 0.5, 0.5, 0.3027]], "relaxed_in": "r²SCAN", "starting_structure": "a calculated one from the Alexandria database"}, "values": {"mean_charges_e": {"V": 0.62, "W": -0.13, "Mn": -0.47}, "charges_of_unlike_sites_e": {"Mn1": -0.6, "Mn2": -0.28, "Mn3": -0.59}, "mean_basin_volumes_Å3": {"V": 11.4, "W": 17.0, "Mn": 14.0}}, "ground_state": {"method": "r²SCAN", "program": "our DFT code", "energy_above_hull_meV_per_atom": 61, "magnetic_order": "ferrimagnetic"}, "run_times": {"this_property": ["Our DFT code, r²SCAN single point with Bader charges (10 atoms, 676 k-points, spin-polarised): 2.6 min on 4 vCPUs (AMD EPYC)."]}}